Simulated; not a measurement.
{"formula": "MgSi16O32", "space_group": "P2/m", "property": "lattice thermal conductivity", "of": {"temperature_K": 600}, "method": {"name": "the phonons' Boltzmann equation with three-phonon, four-phonon and isotope scattering, and wave-like tunnelling between branches, on forces from r²SCAN", "program": "The DFT code, phono3py 4.13 and FourPhonon 1.3, with our own scripts for the force constants", "known_error": "In our tests near 300 K, some in PBEsol, crystals that were too anharmonic for this method or had imaginary modes came out at 0.3 to 4 times the measured value."}, "notes": ["The crystal is taken as perfectly ordered, and any mixing of its elements on one kind of site, as in a solid solution, would usually lower the conductivity, and greatly if their masses differ widely.", "An element's sites are numbered in the order in which the structure lists them.", "Wavevectors q are in the reciprocal axes of the conventional cell.", "The remaining notes are on the crystal's structure and ground state.", "The gap in r²SCAN is typically 20 to 30% too narrow, by our tests."], "caution": "Some of these results are doubtful; see the notes after them.", "structure": {"cell": {"a": 9.867, "b": 8.345, "c": 10.042, "beta": 90.14}, "sites": [["Mg", "1a", 0, 0, 0], ["Si", "4o", 0.1383, 0.1877, 0.6545], ["Si", "4o", 0.1558, 0.3127, 0.3689], ["Si", "4o", 0.3451, 0.3128, 0.8671], ["Si", "4o", 0.3637, 0.1878, 0.1556], ["O", "2m", 0.1714, 0, 0.6365], ["O", "2m", 0.3323, 0, 0.1365], ["O", "2n", 0.1258, 0.5, 0.344], ["O", "2n", 0.3748, 0.5, 0.8424], ["O", "4o", 0.0233, 0.2104, 0.3274], ["O", "4o", 0.1899, 0.284, 0.5245], ["O", "4o", 0.2144, 0.2575, 0.7835], ["O", "4o", 0.2833, 0.2561, 0.282], ["O", "4o", 0.3166, 0.284, 0.0237], ["O", "4o", 0.4755, 0.2105, 0.8202]], "relaxed_in": "r²SCAN", "starting_structure": "a calculated one from the Materials Project"}, "values": {"conductivity_W_per_m_K": null}, "ground_state": {"method": "r²SCAN", "program": "dft", "energy_above_hull_meV_per_atom": 87, "magnetic_order": "none"}, "notes_on_the_results": {"notes": ["The conductivity isn't settled, since the calculation gives its phonons a mean width of 16.1% of their frequencies, counting none as over 100%, which is too wide for the method, whose limit is 8%. That width may be the method's error, since the crystal has stiff bonds, with phonons up to 1254 cm⁻¹, and where such bonds swing, as in a molecular ion, this method can overstate four-phonon scattering. Without four-phonon scattering, whose calculated rates are unsure once they are so high, the mean width would be 6.5%. The fitted force constants give no imaginary phonon.", "The solution itself came to 1.75 W/(m K), as a mean over directions. That and the figures below may be far off, and count as no values. In our tests, crystals that were too anharmonic mostly came out at 0.4 to 0.9 times their measured conductivities, but CuI at 4 times. The force constants were fitted to the forces in 70 randomly displaced supercells, with Born charges found by perturbation theory with r²SCAN.", "By direction, the solution came to 1.46 W/(m K) along a, 2.20 along b and 1.58 along c.", "The heat capacity is 2.05 MJ/(m³ K). In displacements as large as classical thermal motion's, the cubic forces are 18% of the harmonic ones. The strongest bonds set that figure, which says little of a loosely held atom. Over all the modes, most of which carry little heat, the phonons' widths are on average 16.1% of their frequencies, and would be 6.5% without four-phonon scattering. Four-phonon collisions make 35% of the scattering of those that carry the heat.", "Half of the heat is carried by phonons below 233 cm⁻¹, and nine tenths below 664, in a spectrum that reaches 1254 and whose widest gap runs from 843 to 1073. Half is carried by free paths of over 0.70 nm, in modes that hold 8.8% of the heat capacity. Half is carried by phonons that are faster than 2.9 km/s, and half by those that live longer than 0.26 ps. These medians follow whichever modes still carry the heat, so more scattering can raise them.", "By frequency, in steps of 100 cm⁻¹ from zero, the shares of the heat are 24, 19, 19, 10, 5, 7, 9 and 4%, with 2% above 800. By branch, counted from the lowest at each wavevector, the first 6 carry 2, 6, 3, 2, 1 and 2%, and the other 141 together 84%.", "These are the 8 modes with the largest shares of the heat on this mesh of 125 wavevectors, each with its number of equivalent wavevectors, its frequency, speed and lifetime, and their joint share: branch 2 at q = (0, 0, 1/5), ×2, 28 cm⁻¹, 4.1 km/s, 5.2 ps, 2.5%; branch 2 at q = (1/5, 0, 0), ×2, 28 cm⁻¹, 4.1 km/s, 4.3 ps, 2.2%; branch 3 at q = (1/5, 0, 0), ×2, 29 cm⁻¹, 3.6 km/s, 2.0 ps, 0.8%; branch 2 at q = (1/5, 0, −1/5), ×2, 39 cm⁻¹, 3.8 km/s, 1.9 ps, 0.7%; branch 3 at q = (0, 0, 1/5), ×2, 29 cm⁻¹, 3.9 km/s, 1.5 ps, 0.7%; branch 1 at q = (1/5, 1/5, 0), ×4, 38 cm⁻¹, 4.6 km/s, 0.54 ps, 0.7%; branch 1 at q = (0, 1/5, 1/5), ×4, 39 cm⁻¹, 4.2 km/s, 0.52 ps, 0.5%; branch 6 at q = (1/5, 0, 2/5), ×2, 61 cm⁻¹, 2.7 km/s, 3.4 ps, 0.5%. The modes nearest Γ also stand for the longer waves that the mesh misses, so their shares, and those of the lowest frequencies, depend on the mesh. The four-phonon rates are sampled at random, so the lifetime and share of a mode that is scattered mostly that way can be far off.", "It would be 26% higher without four-phonon scattering, the same with one isotope of each element, and the same by relaxation times, which treat every collision as resisting the flow. Tunnelling between modes gives 73% of it, or 1.3 W/(m K), which is left out of the shares of the heat above. In grains of 100 nm, whose walls scatter every phonon, it is 1.74 W/(m K), or 99% as much. That includes 1.3 W/(m K) of tunnelling, which was calculated again with the walls' scattering added to the modes' widths. Of the heat in those grains, tunnelling aside, half is carried below 237 cm⁻¹ and nine tenths below 665, and the lowest three branches carry 10%. With tunnelling, the conductivity within such a grain is 1.45 W/(m K) along a, 2.19 along b and 1.57 along c. Tunnelling isn't calculated again for the mean values without four-phonon scattering and with one isotope of each element, but is held at 1.3 W/(m K).", "By the fitted force constants, the lowest optical mode at Γ is 33 cm⁻¹, moving the atoms mostly along c, with 65% of its kinetic energy on O (14% on O6 and 13% on O9) and 35% on Si; and the lowest mode of the waves that double the cell, at q = (0, 1/2, 0), is 22 cm⁻¹, with 66% of its kinetic energy on O (18% on O8 and 10% on O5) and 31% on Si (13% on Si1 and 12% on Si2). Under 40 cm⁻¹ the fit can be off by tens of cm⁻¹, and can hide a weak instability. A mode can be low because its atoms are heavy, so these shares needn't show which atom is held most loosely.", "At 600 K its phonons are strongly damped. Heat then also shifts their frequencies, which is left out, and can change the value by a third or more. The widths and the four-phonon share may be too high, and the conductivity too low, since the crystal has stiff bonds, with phonons up to 1254 cm⁻¹, and where such bonds swing, as in a molecular ion, this method can overstate four-phonon scattering.", "In its harmonic spectrum, by frozen waves, a mode at Γ or on the zone's boundary is too soft, beside the calculation's noise, to be sure of its frequency or that it's real."]}, "run_times": {"this_property": ["Drawing of randomly displaced supercells: 7 s on 4 vCPUs (AMD EPYC).", "r²SCAN single point, 74 runs: from 10 s (147 atoms, 1 k-point) to 69 s (245 atoms, 2 k-points) on 16 vCPUs, summing to 33 min.", "r²SCAN DFPT permittivity and Born charges with their ground state (49 atoms, 24 k-points, further k-points of its own for the field's response): 60 s on 16 vCPUs (AMD EPYC).", "phono3py and FourPhonon, phonon Boltzmann transport with three-phonon scattering and randomly sampled four-phonon processes, after a fit of force constants to given forces (49 atoms, 125 three-phonon q-points): 34 min on 16 vCPUs (AMD EPYC).", "Together these used 18 vCPU-hours."]}}